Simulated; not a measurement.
{"formula": "Cs2CaMgSb2", "space_group": "P-4m2", "property": "orbital make-up of the electronic states", "method": {"name": "r²SCAN+rVV10, with Löwdin's projections of the states", "program": "our DFT code", "known_error": "In our tests on 61 crystals, our DFT code and VASP agreed within 0.05 eV on a centre and 1 point on a share nine times in ten, but another choice of orbitals often changes a share by 10 to 60% of itself, and typically moves a centre by 0.1 eV, or by 0.3 for an early metal's d and 0.7 for a metal's p."}, "notes": ["Our DFT code projects the states on free atoms' orbitals, made orthogonal by Löwdin's method, and our own script averages over energy, so counts and shares are approximate.", "A shell's centre is the mean energy of the middle 80% of its filled states, over all its element's atoms, and its marks are the means around their 10% and 90% points. Its count includes its share of the bonds, so a formally empty shell has one too.", "Energies are from the valence-band top, and states are counted down to −17 eV. A shell may have gaps between its marks, so its centre is a mean and needn't be a level. Weight in a distant band can pull a mark far out, and the centre too.", "The shares of the highest filled and the lowest empty state are means over any states that are degenerate with them. Those within 0.3 eV can differ, since a flatter band nearby can outweigh that state.", "The empty d shell of Ca is projected on for the shares, and not for the counts.", "The empty d shell of Cs isn't projected on, so the other atoms' shares take in part of that weight.", "The d shell of Ca is wide enough to take in part of the neighbours' states, so its weight in the filled states can be too high.", "These states are calculated without spin–orbit coupling, which would split Cs 5p and Sb 5p.", "The remaining notes are on the crystal's structure and ground state.", "The gap in r²SCAN+rVV10 is typically 20 to 30% too narrow, by our tests.", "With spin–orbit coupling a gap in r²SCAN+rVV10 is usually too narrow, so it needn't be nearer the real one than the gap without."], "caution": "Some of these results are doubtful; see the notes after them.", "values": {"filled_shells": {"Cs 5p": {"electrons_per_atom": 6.0, "centre_eV": -9.21, "lower_mark_eV": -9.5, "upper_mark_eV": -8.8}, "Sb 5s": {"electrons_per_atom": 1.8, "centre_eV": -7.66, "lower_mark_eV": -8.4, "upper_mark_eV": -6.8}, "Sb 5p": {"electrons_per_atom": 4.9, "centre_eV": -0.77, "lower_mark_eV": -2.1, "upper_mark_eV": -0.2}}, "shares_within_0.3_eV_of_the_valence_band_top_percent": {"Sb 5p": 83, "Ca 3d": 11, "the rest": 6}, "shares_within_0.3_eV_of_the_conduction_band_bottom_percent": {"Sb 5p": 7, "Sb 5s": 6, "Ca 3d": 6, "the rest": 80}, "shares_of_the_highest_filled_state_percent": {"Sb 5p": 79, "Ca 3d": 19, "the rest": 3}, "shares_of_the_lowest_empty_state_percent": {"Sb 5s": 11, "Ca 3d": 4, "Sb 5p": 4, "the rest": 81}}, "structure": {"cell": {"a": 5.147, "c": 8.84}, "sites": [["Cs", "2g", 0, 0.5, 0.3624], ["Ca", "1a", 0, 0, 0], ["Mg", "1b", 0.5, 0.5, 0], ["Sb", "2g", 0, 0.5, 0.8134]], "relaxed_in": "r²SCAN+rVV10", "starting_structure": "a calculated one from the Open Quantum Materials Database"}, "ground_state": {"method": "r²SCAN+rVV10", "program": "our DFT code", "energy_above_hull_meV_per_atom": 7, "magnetic_order": "none"}, "notes_on_the_results": {"notes": ["The highest energy at which Cs 5p holds most of the states is −8.94 eV, and the next band begins 0.70 eV above that.", "The rest of the states lies in shells that aren't named, such as most elements' outer s, or in no orbital, as between the atoms. At the conduction-band bottom it is so large that the named shells are a poor description. Most metals' empty p shells aren't projected on, so their neighbours' counts and shares take in part of that weight."]}, "run_times": {"this_property": ["Our DFT code, r²SCAN+rVV10 single point with density of states, 2 runs (6 atoms, 75 k-points, 847-point k-mesh for the density of states): 23 to 25 s each on 16 vCPUs (Intel Xeon).", "Of these, the runs added for the analysis of the shells (methods run: r²SCAN+rVV10) used 6.7 vCPU-minutes.", "Of these, the runs added for the analysis of the band edges (methods run: r²SCAN+rVV10) used 6.1 vCPU-minutes.", "A calculation may also rest on runs that weren't added for it."]}}